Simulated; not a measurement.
{"fragment": "Sc", "formula": "Sc", "face": "ScSi(010)", "about": "Part of a network of reactions for the thermal atomic layer deposition of ScSi on itself. The slab was cut from the crystal at rev-vdW-DF2's lattice (a = 3.975, b = 9.870, c = 3.658 Å), and is 7.6 Å thick, with its lowest 50% of atoms held and Sc and Si outermost. In rev-vdW-DF2 it had the lowest surface energy of 26 endings of 9 low-index faces that aren't polar, each in its smallest cell, at chemical potentials midway between those of the film's equilibria with its two neighbouring solids. In rev-vdW-DF2's tests of this slab with Cl, CO and an adatom, a finer k-mesh than the energies' moved an energy of adsorption by up to 0.01 eV (0.6%), a wider cell (where the site was the same) by 0.007 eV (0.3%), and more held layers by 0.02 eV (1.1%), where the percentages are of those energies' mean size. Its low work function can bring the program's warning of density in the vacuum, but 7.5 Å more vacuum moved the energies of HN(CH₃)₂, CH₃ and Br by at most 0.001 eV (0.1% of their binding).", "method": "Plane-wave PAW DFT. rev-vdW-DF2 made the structures and vibrations, from starts that learned potentials proposed, and r²SCAN+rVV10, optB88-vdW and RPBE are single points on those structures. optB88-vdW is close kin to rev-vdW-DF2, so their agreement shows little, and RPBE has no dispersion, so it binds large fragments too weakly. A star marks what is adsorbed. Each fragment is alone in its cell on a clean face, where a film that grows is crowded and rough. Energies are electronic, with no zero-point energy unless they say so. The slab is Sc32Si32, with its lowest 32 atoms held, in a cell of 1.16 nm² by 22.5 Å, with a dipole correction. Its k-mesh is 2×2 shifted for structures and 3×3 for energies, which are extrapolated from a Gaussian smearing of 0.2 eV. Each energy had a search for lower electronic states. rev-vdW-DF2's also tested for a magnet, and the other methods have spin only where it found one. Free molecules and solids were relaxed in rev-vdW-DF2 too, in cells and meshes of their own, and each method has one cutoff for them and the slab. Atoms count as bonded within 1.22 times the sum of their covalent radii plus 0.1 Å, and hollows of different stacking aren't told apart. Wavenumbers are with the slab held still, so by the reduced mass the stretch of a bond to one of its atoms is too low, by up to about half where that atom is much the lighter.", "search": "The learned potential PET-MAD relaxed 32 starts, which were made by docking it at random sites. Another learned potential relaxed 48 more starts. DFT relaxed 3 of the proposed structures.", "known_errors": ["Against 9 binding energies of H, O and small molecules on Ru, Rh and Ir, derived from measurements, the mean absolute error was 0.33 eV (29% of the mean size) in rev-vdW-DF2, 0.49 (43%) in r²SCAN+rVV10, 0.33 (29%) in optB88-vdW and 0.29 (25%) in RPBE. In rev-vdW-DF2, all of them were too strong. RPBE's error is mostly that of NH₃ and two alkanes, which it binds too weakly or not at all. In rev-vdW-DF2, 7 differences between them of over 0.2 eV (0.61 on average) were 25% off, and 100% had the right sign. So rev-vdW-DF2 missed our pass mark (0.2 eV and 25%, with differences under 50% off and 85% right in sign). Trends between faces are barely tested. No measured case had a halogen, a precursor or a large ligand, or was on Mo or a compound.", "A random 75 early fragments were searched again, about three times as hard and from another seed. In rev-vdW-DF2 that found a state over 0.1 eV lower (3% of a mean formation energy) in 6 of them, by at most 0.8 eV. The larger ones among them had had about 50 to 65 starts on PET-MAD, where later ones have 112."], "formation_energy_eV": {"reaction": "Sc(solid) → Sc*", "rev-vdW-DF2": 1.38, "r²SCAN+rVV10": 1.45, "optB88-vdW": 1.35, "RPBE": 1.39, "range": "0.10 eV, 7% of their mean size (0.10 eV without RPBE)", "signs": "agree"}, "in_rev-vdW-DF2": {"bonded": "Sc to 4 Sc and 1 Si", "bonds_to_the_slab_Å": {"Sc1–Si(s)": [2.57], "Sc1–Sc(s)": [3.31, 3.31, 3.32, 3.32]}, "bader_charge_e": 0.19, "work_function_eV": {"clean": 2.93, "with_it": 3.05}, "d_band_centre_of_the_bonded_atoms_when_clean_eV": 1.38, "moment_of_the_cell_μB": 1.03, "largest_move_of_a_slab_atom_Å": 0.1, "wavenumbers_cm-1": "72 86 201", "structure_Å": "Sc1 0.00 0.00 2.06; Si(s) -0.01 -0.01 -0.51; Sc(s) -0.24 2.63 0.06; Sc(s) -2.65 0.01 0.06; Sc(s) 0.22 -2.64 0.06; Sc(s) 2.64 -0.02 0.06"}, "run_times": ["a search for a fragment's poses with the learned potential PET-MAD (65 atoms): 58 s on 16 vCPUs (Intel Xeon).", "relaxations with a learned potential, and not DFT (65 atoms): 5 s on one shared H100.", "rev-vdW-DF2 relaxation of a slab, 4 runs (64 to 65 atoms): 66 to 263 s each on 16 vCPUs (AMD EPYC, Intel Xeon).", "rev-vdW-DF2 single point on a slab, with a search for lower electronic states, 3 runs (64 to 65 atoms): 38 to 425 s each on 16 vCPUs (AMD EPYC, Intel Xeon).", "r²SCAN+rVV10 single point on a slab, with a search for lower electronic states, 2 runs (64 to 65 atoms): 267 to 281 s each on 16 vCPUs (AMD EPYC, Intel Xeon).", "optB88-vdW single point on a slab, with a search for lower electronic states, 2 runs (64 to 65 atoms): 47 to 506 s each on 16 vCPUs (AMD EPYC, Intel Xeon).", "RPBE single point on a slab, with a search for lower electronic states, 2 runs (64 to 65 atoms): 60 to 195 s each on 16 vCPUs (AMD EPYC, Intel Xeon).", "rev-vdW-DF2 force constants of an adsorbate by finite differences in the DFT code (65 atoms): 296 s on 16 vCPUs (Intel Xeon)."]}